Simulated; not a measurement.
{"formula": "Ni2HfSn", "space_group": "Fm-3m", "property": "relaxed structure and formation energy", "method": {"name": "r²SCAN", "program": "dft", "known_error": "On alloys and other crystals with few anions or none in our tests, it missed measured formation enthalpies by 0.05 eV per atom and volumes by 1.5% on average."}, "notes": ["A learned potential took the relaxation's first steps, and DFT finished it. No distortion of lower symmetry was looked for, except any that an order of spins or orbitals brings, so the crystal may be unstable against one.", "The values with spin–orbit coupling rest on a further run, with no atom moved. All the others leave it out.", "The hull is built from a list of measured and predicted phases of these elements, in the same method. Most of those were relaxed by a learned potential and then loosely by DFT, which in a few left the potential's cell as it was.", "In our tests the cohesive energies of 22 transition metals missed by 0.4 eV per atom on average, and a compound carries its elements' errors in proportion.", "The states at the Fermi level are averaged over about 0.1 eV.", "The formation energy is relative to ferromagnetic fcc Ni, hcp Hf and grey Sn.", "A real form can lie above another if it is made at high pressure or temperature. DFT can also misrank two forms, as r²SCAN puts rutile above anatase, and hcp Co above bcc.", "r²SCAN puts grey tin, the reference for Sn, about 0.1 eV per atom too far below white tin, the metal (against the real difference in Mehl et al., arXiv:2010.07168). So a metal's formation energy can be about 0.1 eV too high for each Sn atom, as our fit to measured intermetallics also finds, with a wide scatter. That changes its energy above the hull only where elemental Sn is a competing phase."], "structure": {"cell": {"a": 6.227}, "sites": [["Ni", "8c", 0.25, 0.25, 0.25], ["Hf", "4a", 0, 0, 0], ["Sn", "4b", 0.5, 0.5, 0.5]], "relaxed_in": "r²SCAN", "before_relaxation": {"source": "a measured one from the Crystallography Open Database", "space_group": "Fm-3m", "cell": {"a": 6.24}, "sites": [["Ni", "8c", 0.25, 0.25, 0.25], ["Hf", "4a", 0, 0, 0], ["Sn", "4b", 0.5, 0.5, 0.5]]}}, "values": {"formation_energy_eV_per_atom": -0.475, "energy_above_hull_meV_per_atom": 71, "cohesive_energy_eV_per_atom": 5.21, "band_gap_eV": 0.0, "states_at_fermi_level_per_eV_per_atom": 0.47, "unenhanced_sommerfeld_coefficient_mJ_per_K2_per_mol_of_atoms": 1.11, "density_g_per_cm3": 11.4, "volume_Å3_per_atom": 15.09, "magnetic_order": "none", "formation_energy_with_spin_orbit_eV_per_atom": -0.474, "band_gap_with_spin_orbit_eV": 0.0, "states_at_fermi_level_with_spin_orbit_per_eV_per_atom": 0.48, "dimensions_of_bonding": 3, "is_polar": false, "nearest_neighbours_Å": {"Ni–Hf": 2.7, "Ni–Sn": 2.7}, "neighbours": {"Ni": "4 Hf at 2.70 Å, 4 Sn at 2.70 Å and 6 Ni at 3.11 Å", "Hf": "8 Ni at 2.70 Å and 6 Sn at 3.11 Å", "Sn": "8 Ni at 2.70 Å and 6 Hf at 3.11 Å"}, "lowest_mixture_of_other_formulas": [{"formula": "HfNiSn", "space_group": "F-43m", "share_of_atoms": 0.536, "formation_energy_eV_per_atom": -0.681, "structure_is_from": "the Materials Project"}, {"formula": "HfNi3", "space_group": "R-3m", "share_of_atoms": 0.286, "formation_energy_eV_per_atom": -0.498, "structure_is_from": "the Materials Project"}, {"formula": "Ni3Sn2", "space_group": "Pnma", "share_of_atoms": 0.179, "formation_energy_eV_per_atom": -0.215, "structure_is_from": "the Materials Project"}], "energy_above_that_mixture_meV_per_atom": 71}, "measured": ["Measured at an unlisted temperature: a = 6.240 Å (Journal of Magnetism and Magnetic Materials 30, 374, 1983; COD 1523151). The relaxed volume is 0.6% smaller.", "Measured: Sommerfeld coefficient 1.59 mJ/(K²·mol of atoms) (Heusler).", "Measured: band gap 0 eV (Heusler, a metal, no gap).", "Measured: density 11.35 g/cm³ (AlCu2Mn type, powder, X-ray density).", "Measured: volume 15.19 Å³/atom (diffraction)."], "notes_on_the_results": {"notes": ["Another structure of this formula, one from OQMD in space group P6_3/mmc, lies 25 meV per atom below the crystal. That structure has a formation energy of −0.500 eV per atom and 15.6 Å³ per atom, and is listed with 8 atoms in its primitive cell. On its own mesh of k-points, that structure's gap is zero in r²SCAN.", "The relaxed crystal is itself among the listed phases, one from the Materials Project, and the Materials Project or the COD lists a sample in its space group.", "No lower state came from starting with parallel spins."]}, "run_times": {"relaxation_and_ground_state": ["r²SCAN single point, 4 runs (4 atoms): from 2 s (8×8×8 k-mesh, light settings) to 6 s (8×8×8 k-mesh, spin-polarised, light settings) on 4 vCPUs, summing to 18 s.", "r²SCAN relaxation, 2 runs (4 atoms, 4 steps): 7 s (9×9×9 k-mesh) and 15 s (15×15×15 k-mesh) on 4 vCPUs (AMD EPYC).", "r²SCAN single point with band energies (4 atoms, 9×9×9 k-mesh, bands at 132 k-points): 5 s on 4 vCPUs (AMD EPYC).", "r²SCAN single point with density of states (4 atoms, 13×13×13 k-mesh): 6 s on 4 vCPUs (AMD EPYC).", "r²SCAN+SOC single point with density of states (4 atoms, 13×13×13 k-mesh): 26 s on 16 vCPUs (AMD EPYC).", "Together these used 10 vCPU-minutes."]}}